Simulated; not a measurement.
{"formula": "TlTm2CuS4", "space_group": "Cmcm", "property": "relaxed structure and formation energy", "method": {"name": "r²SCAN", "program": "our DFT code", "known_error": "On compounds of trivalent lanthanides with 4f in the core in our tests, it missed measured volumes by 1.5% and five formation enthalpies by 0.1 eV per atom on average. Its competing phases and elements may have used any of our builds. Put on one zero, their energies agreed within 0.13 meV per atom in nine of ten, but about one magnetic run in fifty ended in another state."}, "notes": ["A learned potential took the relaxation's first steps, and DFT finished it. No distortion of lower symmetry was looked for, except any that an order of spins or orbitals brings, so the crystal may be unstable against one.", "The values with spin–orbit coupling rest on a further run, with no atom moved. All the others leave it out. In our tests on six compounds, our DFT code and VASP differed by 0.01 eV per atom on average in the coupling's effect on the formation energy.", "The hull is built from a list of measured and predicted phases of these elements, in the same method. Most of those were relaxed by a learned potential and then loosely by DFT, which in a few left the potential's cell as it was.", "A label such as S1 counts that element's sites, in the structure's order.", "Our list of phases has no other structure of this formula, so none was compared.", "Tm is calculated as trivalent, with its 4f electrons held in the core, so their moment and levels are left out. Its PAW file is pslibrary's, regenerated with an added f projector that was set by agreement with VASP.", "Holding 4f in the core leaves false steps in formation energy from one lanthanide to the next. The energy above the hull mostly cancels these steps. A frozen 4f shell overstates the lanthanides' contraction. In our r²SCAN tests against measured cells, insulators' volumes were typically 2% too large with Pr or Nd and 1 to 2% too small with Dy to Tm, against 0.5% too large with Y, La or Lu. Tm's empty 4f level may really lie below the conduction band, and narrow the gap.", "r²SCAN puts Cu's and Ag's filled d levels too high, so such a compound's gap is typically 0.6 to 1.1 eV too narrow, and can close.", "Its values with spin–orbit coupling are our DFT code's without it, plus the changes that VASP finds in r²SCAN, since our DFT code can't add it with our PAW files that hold 4f electrons in the core."], "values": {"formation_energy_eV_per_atom": -1.687, "energy_above_hull_meV_per_atom": 0, "band_gap_eV": 1.14, "gap_is_direct": false, "least_direct_gap_eV": 1.49, "density_g_per_cm3": 6.86, "volume_Å3_per_atom": 22.2, "magnetic_order_without_4f_moments": "none", "formation_energy_with_spin_orbit_eV_per_atom": -1.665, "band_gap_with_spin_orbit_eV": 1.12, "least_direct_gap_with_spin_orbit_eV": 1.48, "dimensions_of_bonding": 3, "is_polar": false, "nearest_neighbours_Å": {"Cu–S": 2.31, "Tm–S": 2.67, "Tl–S": 3.1}, "neighbours": {"Tl": "8 S (2 at 3.10, 4 at 3.26 and 2 at 3.70 Å) and 3 Cu (2 at 3.59 and 1 at 3.68 Å) [1 more S at 4.28 Å]", "Tm": "6 S at 2.67 to 2.78 Å and 2 Cu at 3.24 Å [TmS₆ octahedron, angles 82 to 95°]", "Cu": "4 S (2 at 2.31 and 2 at 2.33 Å) and 4 Tm at 3.24 Å [CuS₄ tetrahedron, angles 107 to 114°]", "S1": "4 Tm at 2.78 Å and 2 Tl at 3.70 Å", "S2": "2 Cu at 2.33 Å (114° apart), 2 Tm at 2.68 Å and 2 Tl at 3.10 Å", "S3": "1 Cu at 2.31 Å, 3 Tm (2 at 2.67 and 1 at 2.71 Å) and 2 Tl at 3.26 Å"}, "shortest_distances_of_other_pairs_Å": {"Tl–Tl": 3.9, "Tm–Tm": 3.9, "Cu–Cu": 3.9}, "lowest_mixture_of_other_formulas": [{"formula": "TlTm2Cu3S5", "space_group": "Cmcm", "share_of_atoms": 0.458, "formation_energy_eV_per_atom": -1.295, "structure_is_by_analogy": true}, {"formula": "TlTmS2", "space_group": "R-3m", "share_of_atoms": 0.333, "formation_energy_eV_per_atom": -1.736, "structure_is_from": "the Materials Project"}, {"formula": "Tm2S3", "space_group": "Ia-3", "share_of_atoms": 0.208, "formation_energy_eV_per_atom": -2.407, "structure_is_from": "the Materials Project"}], "energy_above_that_mixture_meV_per_atom": -13}, "structure": {"cell": {"a": 3.9, "b": 13.386, "c": 13.608}, "sites": [["Tl", "4c", 0, 0.1078, 0.25], ["Tm", "8f", 0, 0.3662, 0.0628], ["Cu", "4c", 0, 0.8325, 0.25], ["S", "4a", 0, 0, 0], ["S", "4c", 0, 0.4274, 0.25], ["S", "8f", 0, 0.2617, 0.6079]], "relaxed_in": "r²SCAN", "before_relaxation": {"source": "a calculated one from the Alexandria database", "space_group": "Cmcm", "cell": {"a": 3.918, "b": 13.481, "c": 13.677}, "sites": [["Tl", "4c", 0, 0.109, 0.25], ["Tm", "8f", 0, 0.3666, 0.0632], ["Cu", "4c", 0, 0.8334, 0.25], ["S", "4a", 0, 0, 0], ["S", "4c", 0, 0.4285, 0.25], ["S", "8f", 0, 0.261, 0.6074]]}}, "notes_on_the_results": {"notes": ["Through its 8 S, Tl shares faces with 2 Tl, edges with 10 Tm and 3 Cu, and corners with 2 Tl, 4 Tm and 2 Cu. Through its 6 S, Tm shares edges with 5 Tl, 5 Tm and 2 Cu, and corners with 2 Tl, 3 Tm (Tm–S–Tm 144 to 180°) and 1 Cu. Through its 4 S, Cu shares edges with 3 Tl and 4 Tm, and corners with 2 Tl, 2 Tm and 2 Cu (Cu–S–Cu 114°).", "The formation energy is relative to hcp Tl, hcp Tm (taken without spin, though weak 5d moments would lower that metal by about 25 meV per atom in r²SCAN with 4f frozen), fcc Cu and orthorhombic S₈.", "The relaxed crystal is itself among the listed phases, one from Alexandria.", "No moments survive from a start with parallel spins.", "The band gap is indirect, from Γ to the zone-boundary point k = (0, 1, 0). The least direct gap lies at the zone-boundary point k = (0, 1, 0). Here k is in the reciprocal axes of the conventional cell.", "In VASP's r²SCAN, the gap with spin–orbit coupling is 1.13 eV, against 1.15 eV without it."]}, "run_times": {"relaxation_and_ground_state": ["The learned potential PET-OMat, first guess at the structure, which DFT may not use (16 atoms): 9 s on 4 vCPUs (AMD EPYC).", "Our DFT code, r²SCAN single point (16 atoms, 24 k-points, spin-polarised): 27 s on 4 vCPUs (Intel Xeon).", "Our DFT code, r²SCAN relaxation (16 atoms, 24 k-points, 5 steps): 30 s on 4 vCPUs (Intel Xeon).", "Our DFT code, r²SCAN relaxation (16 atoms, 180 k-points, 2 steps): 10 s on 16 vCPUs (AMD EPYC).", "Our DFT code, r²SCAN single point with band energies (16 atoms, 24 k-points, bands at 82 k-points): 14 s on 16 vCPUs (Intel Xeon).", "Our DFT code, r²SCAN single point with band energies, 2 runs (16 atoms, 24 k-points): 23 s (bands at 10 k-points) and 24 s (bands at 21 k-points) on 4 vCPUs (Intel Xeon)."]}}